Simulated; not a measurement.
{"formula": "Ca3Ag3SbAs2", "space_group": "P-62m", "property": "relaxed structure and formation energy", "method": {"name": "r²SCAN", "program": "dft", "known_error": "On compounds other than oxides and halides in our tests, it missed measured formation enthalpies by 0.06 eV per atom and volumes by 1.6% on average. Its competing phases and elements may have used any of our builds. Put on one zero, their energies agreed within 0.13 meV per atom in nine of ten, but about one magnetic run in fifty ended in another state."}, "notes": ["A learned potential took the relaxation's first steps, and DFT finished it. No distortion of lower symmetry was looked for, except any that an order of spins or orbitals brings, so the crystal may be unstable against one.", "The values with spin–orbit coupling rest on a further run, with no atom moved. All the others leave it out.", "The hull is built from a list of measured and predicted phases of these elements, in the same method. Most of those were relaxed by a learned potential and then loosely by DFT, which in a few left the potential's cell as it was.", "In our tests the cohesive energies of 22 transition metals missed by 0.4 eV per atom on average, and a compound carries its elements' errors in proportion.", "Our list of phases has no other structure of this formula, so none was compared.", "Its two gaps alone don't show whether spin–orbit coupling has inverted the bands."], "caution": "Some of these results are doubtful; see the notes after them.", "structure": {"cell": {"a": 7.314, "c": 4.36}, "sites": [["Ca", "3f", 0.429, 0, 0], ["Ag", "3g", 0.7426, 0, 0.5], ["Sb", "1a", 0, 0, 0], ["As", "2d", "1/3", "2/3", 0.5]], "relaxed_in": "r²SCAN", "before_relaxation": {"source": "a calculated one from the Open Quantum Materials Database", "space_group": "P-62m", "cell": {"a": 7.345, "c": 4.369}, "sites": [["Ca", "3f", 0.428, 0, 0], ["Ag", "3g", 0.7418, 0, 0.5], ["Sb", "1a", 0, 0, 0], ["As", "2d", "1/3", "2/3", 0.5]]}}, "values": {"formation_energy_eV_per_atom": -0.874, "energy_above_hull_meV_per_atom": 0, "cohesive_energy_eV_per_atom": 3.45, "band_gap_eV": 0.0, "states_at_fermi_level_per_eV_per_atom": 0.003, "unenhanced_sommerfeld_coefficient_mJ_per_K2_per_mol_of_atoms": 0.008, "density_g_per_cm3": 5.88, "volume_Å3_per_atom": 22.45, "magnetic_order": "none", "formation_energy_with_spin_orbit_eV_per_atom": -0.874, "band_gap_with_spin_orbit_eV": 0.09, "dimensions_of_bonding": 3, "is_polar": false, "nearest_neighbours_Å": {"Ag–As": 2.76, "Ag–Sb": 2.88, "Ca–As": 3.08}, "neighbours": {"Ca": "4 As at 3.08 Å, 1 Sb at 3.14 Å and 6 Ag (2 at 3.16 and 4 at 3.50 Å)", "Ag": "2 As at 2.76 Å, 2 Sb at 2.88 Å, 6 Ca (2 at 3.16 and 4 at 3.50 Å) and 2 Ag at 3.26 Å", "Sb": "6 Ag at 2.88 Å and 3 Ca at 3.14 Å", "As": "3 Ag at 2.76 Å and 6 Ca at 3.08 Å [AsAg₃Ca₆ tricapped trigonal prism]"}, "shortest_distances_of_other_pairs_Å": {"Ca–Ca": 3.77}, "lowest_mixture_of_other_formulas": [{"formula": "CaAgAs", "space_group": "P-62m", "share_of_atoms": 0.667, "formation_energy_eV_per_atom": -0.902, "structure_is_from": "the Materials Project"}, {"formula": "CaAgSb", "space_group": "P-62m", "share_of_atoms": 0.333, "formation_energy_eV_per_atom": -0.808, "structure_is_by_analogy": true}], "energy_above_that_mixture_meV_per_atom": -4}, "notes_on_the_results": {"notes": ["The states at the Fermi level are averaged over about 0.1 eV. The mesh of k-points doesn't resolve so few, so they and the Sommerfeld coefficient are only rough.", "Through its 4 As, Ca shares edges with 6 Ca, and corners with 8 Ca (Ca–As–Ca 139°). That count leaves out Ag and Sb.", "The formation energy is relative to fcc Ca, fcc Ag, rhombohedral Sb and black As (not its usual form).", "The CaAgSb in the mixture lies 7 meV per atom below a measured form, which is in space group Pnma (COD 1509165).", "The relaxed crystal is itself among the listed phases, one from OQMD.", "No moments survive from a start with parallel spins.", "Any gap is under 0.05 eV, as the valence and conduction bands touch or nearly do. They are at most 0.01 eV apart.", "Its bands, in r²SCAN, touch or overlap only slightly, and that functional can close a real gap."]}, "run_times": {"relaxation_and_ground_state": ["The learned potential PET-MAD, first guess at the structure, which DFT may not use (9 atoms): 14 s on 4 vCPUs (AMD EPYC).", "r²SCAN single point, 5 runs (9 atoms): from 13 s (96 k-points, light settings) to 30 s (96 k-points, spin-polarised) on 4 vCPUs (Intel Xeon), summing to 1.9 min.", "r²SCAN relaxation (9 atoms, 112 k-points, 5 steps): 28 s on 4 vCPUs (Intel Xeon).", "r²SCAN single point with band energies, 5 runs (9 atoms, 175 k-points): from 20 s (bands at 13 k-points) to 58 s (bands at 78 k-points) on 4 vCPUs (Intel Xeon), summing to 2.7 min.", "r²SCAN single point with band energies (9 atoms, 175 k-points, bands at 307 k-points): 36 s on 16 vCPUs (Intel Xeon).", "r²SCAN single point with density of states (9 atoms, 112 k-points, 896-point k-mesh for the density of states): 47 s on 4 vCPUs (Intel Xeon).", "r²SCAN+SOC single point with density of states (9 atoms, 112 k-points, 896-point k-mesh for the density of states): 44 s on 16 vCPUs (Intel Xeon).", "r²SCAN+SOC single point with band energies, 2 runs (9 atoms, 112 k-points): 16 s (bands at 9 k-points) and 18 s (with a search for the band edges over many further k-points) on 16 vCPUs (Intel Xeon).", "Together these used 55 vCPU-minutes."]}}